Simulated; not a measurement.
{"formula": "Sr2Zn2O2TeS", "space_group": "P3m1", "property": "phonon spectrum", "method": {"name": "harmonic phonons by finite displacements in r²SCAN", "program": "The DFT code for the forces and phonopy 4.13 for the interpolation, with our own scripts for the force constants and sums", "known_error": "In our tests of r²SCAN on insulators without moments, the highest optical frequency at Γ, without any longitudinal shift, was typically 1.3% from the measured one (91 crystals) and the entropy at 298 K 1.2% (62), with nine in ten within about 6 and 4%, but one soft polar mode was 30% too low."}, "notes": ["The force constants are from frozen waves at 4 distinct wavevectors, on a superlattice that is at least 8 Å across.", "The LO–TO splitting is from Born charges and ε∞ found by perturbation theory with r²SCAN.", "The optical frequencies at Γ are without the shift of the longitudinal modes.", "On a superlattice under 10 Å across the displacements may be off by 5% or more, since it has few of the long waves on which they rest.", "The sums over the modes are given whether or not the crystal survives to each temperature, and leave out anharmonicity and thermal expansion.", "An instability between the calculated wavevectors could be missed, as could a weak one to a uniform strain.", "The Debye temperature is that of a Debye spectrum with the same mean frequency, and can lie far from the usual one, which rests on the sound waves.", "The dispersion's lines are in the reciprocal axes of the conventional cell, and run from Γ up to the wave that doubles the primitive cell. A point with * is interpolated, which is least sure for the lowest branches, and can make a real mode imaginary. At ζ = 0 the longitudinal modes have their shift for that direction. On a superlattice under 10 Å across, a low mode with * can be off by half or more, as one was in our test of HfVGe.", "The values leave out spin–orbit coupling.", "The remaining notes are on the crystal's structure and ground state.", "The gap of an oxide of Zn, Cd, In or tetravalent Sn in r²SCAN is often half the real one.", "With spin–orbit coupling a gap in r²SCAN is usually too narrow, so it needn't be nearer the real one than the gap without."], "structure": {"cell": {"a": 4.063, "c": 11.906}, "sites": [["Sr", "1a", 0, 0, 0], ["Sr", "1b", "1/3", "2/3", 0.4688], ["Zn", "1c", "2/3", "1/3", 0.2556], ["Zn", "1c", "2/3", "1/3", 0.7865], ["O", "1c", "2/3", "1/3", 0.4139], ["O", "1c", "2/3", "1/3", 0.9453], ["Te", "1a", 0, 0, 0.6895], ["S", "1b", "1/3", "2/3", 0.1912]], "relaxed_in": "r²SCAN", "starting_structure": "a calculated one from the Open Quantum Materials Database"}, "values": {"has_imaginary_modes": false, "highest_frequency_cm-1": 601, "optical_frequencies_at_gamma_cm-1": [52, 52, 74, 74, 91, 96, 96, 122, 152, 166, 166, 182, 182, 197, 238, 321, 321, 324, 324, 533, 598], "highest_longitudinal_frequency_at_gamma_cm-1": 601, "frequencies_at_zone_boundary_cm-1": {"A": [30, 30, 35, 35, 52, 61, 79, 79, 94, 94, 141, 166, 166, 176, 182, 182, 200, 249, 321, 321, 324, 324, 595, 601], "L": [52, 70, 73, 74, 92, 106, 112, 114, 122, 147, 168, 172, 180, 191, 199, 207, 214, 262, 309, 315, 377, 382, 516, 527], "M": [53, 68, 73, 76, 89, 106, 113, 115, 120, 150, 166, 172, 180, 192, 199, 206, 213, 262, 309, 315, 373, 386, 516, 527]}, "dispersion_cm-1": {"(ζ, 0, 0)": {"ζ = 0": [0, 0, 0, 52, 52, 74, 74, 91, 96, 96, 122, 152, 166, 169, 182, 197, 218, 238, 321, 324, 324, 386, 533, 598], "ζ = 1/8*": [27, 31, 52, 54, 68, 76, 80, 98, 103, 110, 122, 144, 167, 171, 184, 198, 220, 233, 320, 323, 345, 387, 531, 579], "ζ = 1/4*": [44, 56, 61, 70, 81, 92, 94, 105, 116, 131, 142, 155, 169, 174, 190, 201, 210, 248, 315, 319, 367, 387, 525, 549], "ζ = 3/8*": [51, 67, 70, 73, 87, 102, 109, 112, 119, 147, 158, 171, 176, 187, 197, 204, 208, 258, 311, 316, 373, 386, 519, 532], "ζ = 1/2": [53, 68, 73, 76, 89, 106, 113, 115, 120, 150, 166, 172, 180, 192, 199, 206, 213, 262, 309, 315, 373, 386, 516, 527]}, "(ζ, ζ, 0)": {"ζ = 0": [0, 0, 0, 52, 52, 74, 74, 91, 96, 96, 122, 152, 166, 169, 182, 197, 218, 238, 321, 324, 324, 386, 533, 598], "ζ = 1/6*": [56, 62, 67, 75, 82, 93, 105, 111, 118, 137, 142, 160, 173, 175, 196, 200, 208, 249, 317, 322, 367, 384, 523, 542], "ζ = 1/4*": [60, 73, 78, 84, 101, 104, 112, 127, 140, 147, 155, 173, 182, 183, 201, 203, 216, 251, 323, 330, 361, 372, 516, 528], "ζ = 1/3*": [63, 68, 83, 94, 100, 114, 120, 128, 154, 155, 159, 171, 183, 185, 198, 203, 231, 243, 340, 343, 348, 352, 513, 525], "ζ = 1/2": [53, 68, 73, 76, 89, 106, 113, 115, 120, 150, 166, 172, 180, 192, 199, 206, 213, 262, 309, 315, 373, 386, 516, 527]}, "(0, 0, ζ)": {"ζ = 0": [0, 0, 0, 52, 52, 74, 74, 93, 96, 96, 128, 166, 166, 181, 182, 182, 198, 249, 321, 321, 324, 324, 595, 601], "ζ = 1/8*": [9, 9, 14, 50, 50, 75, 75, 90, 95, 95, 131, 166, 166, 180, 182, 182, 199, 249, 321, 321, 324, 324, 595, 601], "ζ = 1/4*": [17, 17, 29, 46, 46, 77, 77, 81, 95, 95, 135, 166, 166, 178, 182, 182, 199, 249, 321, 321, 324, 324, 595, 601], "ζ = 3/8*": [25, 25, 40, 40, 42, 70, 79, 79, 94, 94, 140, 166, 166, 177, 182, 182, 200, 249, 321, 321, 324, 324, 595, 601], "ζ = 1/2": [30, 30, 35, 35, 52, 61, 79, 79, 94, 94, 141, 166, 166, 176, 182, 182, 200, 249, 321, 321, 324, 324, 595, 601]}}, "density_of_states": {"bin_width_cm-1": 40, "percent_of_modes": [1, 15, 18, 12, 16, 9, 4, 4, 5, 7, 0, 0, 2, 5, 1]}, "mean_frequency_cm-1": 204, "mean_frequency_by_element_cm-1": {"Sr": 129, "Zn": 152, "O": 377, "Te": 111, "S": 207}, "debye_temperature_of_the_mean_frequency_K": 392, "widest_gap_cm-1": 126, "branch_groups": [{"branches": 18, "range_cm-1": [0, 262], "kinetic_energy_percent": {"Sr": 32, "Zn": 32, "Te": 17, "S": 16}}, {"branches": 4, "range_cm-1": [309, 387], "kinetic_energy_percent": {"O": 91}}, {"branches": 2, "range_cm-1": [513, 601], "kinetic_energy_percent": {"O": 87, "Zn": 13}}], "zero_point_energy_meV_per_atom": 38.0, "vibrational_free_energy_meV_per_atom": {"50 K": 37, "100 K": 33, "200 K": 15, "298 K": -13, "600 K": -142, "1000 K": -371}, "vibrational_entropy_J_per_K_mol_atoms": {"50 K": 3.8, "100 K": 11.3, "200 K": 23.4, "298 K": 32.0, "600 K": 48.4, "1000 K": 61.0}, "isochoric_heat_capacity_J_per_K_mol_atoms": {"50 K": 7.2, "100 K": 14.3, "200 K": 20.3, "298 K": 22.5, "600 K": 24.3, "1000 K": 24.7}, "isochoric_specific_heat_at_298_K_J_per_g_K": 0.362, "mean_on_site_force_constant_N_per_m": {"Sr": 106, "Zn": 125, "O": 148, "Te": 114, "S": 86}, "rms_displacement_along_one_axis_at_298_K_Å": {"Sr": 0.098, "Zn": 0.109, "O": 0.1, "Te": 0.099, "S": 0.095}, "rms_displacement_along_one_axis_at_0_K_Å": {"Sr": 0.043, "Zn": 0.048, "O": 0.059, "Te": 0.039, "S": 0.053}, "rms_displacement_by_axis_at_298_K_Å": {"Sr": {"c": 0.111, "perpendicular to c": 0.091}, "Zn": {"c": 0.097, "perpendicular to c": 0.114}, "O": {"c": 0.097, "perpendicular to c": 0.101}, "Te": {"c": 0.102, "perpendicular to c": 0.098}, "S": {"c": 0.099, "perpendicular to c": 0.093}}}, "ground_state": {"method": "r²SCAN", "program": "dft", "energy_above_hull_meV_per_atom": 26, "magnetic_order": "none"}, "notes_on_the_results": {"notes": ["The zone's boundary is listed only where a wave doubles the cell. The softest mode there has 44% of its kinetic energy on Te, 26% on Sr and 25% on Zn, and moves the atoms mostly perpendicular to c."]}, "run_times": {"this_property": ["r²SCAN single point (8 atoms, 256 k-points): 27 s on 4 vCPUs (AMD EPYC).", "r²SCAN single point, 56 runs: from 7 s (8 atoms, 256 k-points) to 26 s (16 atoms, 128 k-points) on 16 vCPUs (AMD EPYC), summing to 16 min.", "r²SCAN DFPT permittivity and Born charges with their ground state (8 atoms, 144 k-points, 576-point k-mesh for the density and further k-points of its own for the field's response): 41 s on 16 vCPUs (AMD EPYC).", "phonopy, phonon spectrum and thermal properties from given force constants (8 atoms): 3 s on 4 vCPUs (AMD EPYC).", "phonopy, phonon density of states from given force constants (8 atoms): 2 s on 4 vCPUs (AMD EPYC).", "phonopy, phonon dispersion from given force constants (8 atoms): 2 s on 4 vCPUs (AMD EPYC).", "Together these used 4.6 vCPU-hours."]}}